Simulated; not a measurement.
{"formula": "C10H14N4O2", "space_group": "Cc", "property": "effective masses", "method": {"name": "r²SCAN+rVV10 without spin–orbit coupling or phonons, as the bare bands' conductivity masses, averaged over each edge's carriers at 300 K", "program": "The DFT code and BoltzTraP2 26.3.1"}, "notes": ["A carrier's mass is the harmonic mean over directions.", "The distance to the next band is the least at one k-point, among the states within 0.1 eV of the edge.", "Values are capped at 50 mₑ. A heavier mass is only rough, and the interpolation's noise can make it far too light.", "Coordinates of k are in the reciprocal axes of the conventional cell.", "The remaining notes are on the crystal's structure and ground state.", "In a crystal of molecules, the gap in r²SCAN+rVV10 was typically 35 to 45% narrower than by G₀W₀ in our tests."], "caution": "Some of these results are doubtful; see the notes after them.", "values": {"electron_mass_mₑ": 3.4, "electron_masses_by_direction_mₑ": {"at 12° from a": 1.8, "at 12° from the normal to the ab plane": 3.0, "along b": "over 50"}, "electron_density_of_states_mass_mₑ": 4.1, "effective_density_of_conduction_states_at_300_K_per_cm3": 2.1e+20, "conduction_bottom_at": "zone-boundary point k = (0.5, 0.5, 0)", "distance_to_the_next_conduction_band_eV": 0.11, "hole_mass_mₑ": 7.9, "hole_masses_by_direction_mₑ": {"along a": 3.9, "normal to the ab plane": 14, "along b": 18}, "hole_density_of_states_mass_mₑ": 7.2, "effective_density_of_valence_states_at_300_K_per_cm3": 4.9e+20, "valence_top_at": "near k = (0.47, 0.92, −0.39)", "distance_to_the_next_valence_band_eV": 0.0}, "structure": {"cell": {"a": 5.197, "b": 22.596, "c": 8.751, "beta": 103.91}, "sites": [["C", "4a", 0, 0.0269, 0], ["C", "4a", -0.0099, 0.1005, 0.8], ["C", "4a", 0.093, 0.3701, 0.6387], ["C", "4a", 0.2011, 0.2593, 0.1067], ["C", "4a", 0.2281, 0.0528, 0.0913], ["C", "4a", 0.2194, 0.1267, 0.8918], ["C", "4a", 0.301, 0.1831, 0.3094], ["C", "4a", 0.3415, 0.1026, 0.0401], ["C", "4a", 0.3602, 0.098, 0.4817], ["C", "4a", 0.3816, 0.4491, 0.3537], ["H", "4a", 0.0416, 0.2383, 0.0185], ["H", "4a", 0.1154, 0.2866, 0.184], ["H", "4a", 0.1818, 0.074, 0.4216], ["H", "4a", 0.2564, 0.2883, 0.6864], ["H", "4a", 0.2652, 0.3833, 0.595], ["H", "4a", 0.2034, 0.4692, 0.2822], ["H", "4a", 0.319, 0.2865, 0.0466], ["H", "4a", 0.3271, 0.3701, 0.8549], ["H", "4a", 0.3221, 0.034, 0.205], ["H", "4a", 0.3201, 0.1234, 0.5793], ["H", "4a", 0.4452, 0.1941, 0.9211], ["H", "4a", 0.4158, 0.4883, 0.043], ["H", "4a", 0.3995, 0.3796, 0.1872], ["H", "4a", 0.5149, 0.0656, 0.5265], ["O", "4a", 0.0947, 0.1956, 0.3518], ["O", "4a", 0.3166, 0.1747, 0.8322], ["N", "4a", 0.0784, 0.3052, 0.626], ["N", "4a", 0.1481, 0.3886, 0.8024], ["N", "4a", 0.3795, 0.2159, 0.1982], ["N", "4a", 0.4571, 0.1368, 0.3758]], "relaxed_in": "r²SCAN+rVV10", "starting_structure": "a measured one from the Crystallography Open Database"}, "ground_state": {"method": "r²SCAN+rVV10", "program": "dft", "energy_above_hull_meV_per_atom": 237, "magnetic_order": "none"}, "notes_on_the_results": {"notes": ["Electrons, whose edge lies at the zone-boundary point k = (0.5, 0.5, 0): 1.77 mₑ at 12° from a, 3.03 at 12° from the normal to the ab plane and 5900 along b, with a harmonic mean of 3.36. Their density-of-states mass, with all bands and valleys, is 4.10 mₑ. At the edge's own wavevector, the next band lies 0.30 eV higher. Among the states within 0.1 eV of the edge, that vertical distance falls to about 0.11 eV.", "HSE06 puts the valence top at zone-boundary point k = (0.5, 0.5, 0), so the holes' masses may differ from these.", "The remaining notes are on the crystal's structure and ground state.", "Its volume ends 8% smaller than in the measured structure from which it began. The calculation leaves out thermal and zero-point expansion."], "on_the_method": {"known_error": "We have no test on crystals of molecules or on bands as narrow as its electrons' and holes', whose masses depend strongly on the functional, and whose real carriers often hop as small polarons."}}, "run_times": {"this_property": ["r²SCAN+rVV10 single point with band energies, 6 runs (60 atoms, 20 k-points): from 9 s (bands at 2 k-points) to 78 s (bands at 320 k-points) on 16 vCPUs (AMD EPYC), summing to 4.6 min.", "BoltzTraP2, band interpolation and Boltzmann transport (60 atoms, 7 bands, 242 irreducible k-points): 4 s on 4 vCPUs (Intel Xeon).", "Together these used 74 vCPU-minutes."]}}